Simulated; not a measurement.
{"formula": "Cs3Bi7Se12", "space_group": "Cm", "property": "effective masses", "method": {"name": "r²SCAN+rVV10 without spin–orbit coupling or phonons, as the bare bands' conductivity masses, averaged over each edge's carriers at 300 K", "program": "The DFT code and BoltzTraP2 26.3.1", "known_error": "In our tests on two lead chalcogenides, of whose gaps spin–orbit coupling takes much, masses without it were about four times the measured ones or more."}, "notes": ["A carrier's mass is the harmonic mean over directions.", "The distance to the next band is the least at one k-point, among the states within 0.1 eV of the edge.", "Coordinates of k are in the reciprocal axes of the conventional cell.", "The remaining notes are on the crystal's structure and ground state.", "The ground state's band edges weren't searched for again with spin–orbit coupling, so its gap with that may be too wide. The ground state's two gaps alone don't show whether spin–orbit coupling has inverted the bands.", "Without spin–orbit coupling, the gap in r²SCAN+rVV10 of a compound of Pb, Bi or Po can be far wider than the real one, as it is in PbTe and Bi₂Te₃.", "With spin–orbit coupling a gap in r²SCAN+rVV10 is usually too narrow, unless the bands are inverted, so it needn't be nearer the real one than the gap without."], "caution": "Some of these results are doubtful; see the notes after them.", "structure": {"cell": {"a": 27.339, "b": 4.199, "c": 13.262, "beta": 107.61}, "sites": [["Cs", "2a", 0, 0, 0], ["Cs", "2a", 0.2717, 0, 0.7462], ["Cs", "2a", 0.6141, 0, 0.3116], ["Bi", "2a", 0.1384, 0, 0.8854], ["Bi", "2a", 0.3207, 0, 0.4031], ["Bi", "2a", 0.3607, 0, 0.0935], ["Bi", "2a", 0.5544, 0, 0.6238], ["Bi", "2a", 0.7269, 0, 0.1418], ["Bi", "2a", 0.9163, 0, 0.6621], ["Bi", "2a", 0.9613, 0, 0.3578], ["Se", "2a", 0.0325, 0, 0.7569], ["Se", "2a", 0.0661, 0, 0.4746], ["Se", "2a", 0.2163, 0, 0.2927], ["Se", "2a", 0.2468, 0, 1.0058], ["Se", "2a", 0.4087, 0, 0.7932], ["Se", "2a", 0.44, 0, 0.4991], ["Se", "2a", 0.4715, 0, 0.2104], ["Se", "2a", 0.6194, 0, 0.0297], ["Se", "2a", 0.659, 0, 0.7477], ["Se", "2a", 0.8093, 0, 0.5466], ["Se", "2a", 0.8415, 0, 0.2596], ["Se", "2a", 0.8654, 0, 0.9599]], "relaxed_in": "r²SCAN+rVV10", "starting_structure": "a measured one from the Crystallography Open Database"}, "values": {"electron_mass_mₑ": 0.28, "electron_masses_by_direction_mₑ": {"at 25° from [101]": 0.17, "along b": 0.21, "at 15° from [10−1]": 3.9}, "electron_density_of_states_mass_mₑ": 0.43, "effective_density_of_conduction_states_at_300_K_per_cm3": 7e+18, "conduction_bottom_at": "zone-boundary point k = (1, 0, 0)", "distance_to_the_next_conduction_band_eV": 0.27, "hole_mass_mₑ": 0.46, "hole_masses_by_direction_mₑ": {"along b": 0.25, "along c": 0.41, "normal to the bc plane": 14}, "hole_density_of_states_mass_mₑ": 0.71, "effective_density_of_valence_states_at_300_K_per_cm3": 1.5e+19, "valence_top_at": "zone-boundary point k = (1, 0, 0)", "distance_to_the_next_valence_band_eV": 0.42}, "ground_state": {"method": "r²SCAN+rVV10", "program": "dft", "energy_above_hull_meV_per_atom": 3, "magnetic_order": "none"}, "notes_on_the_results": {"notes": ["Spin–orbit coupling, which is left out, takes much of HSE06's gap, so the real masses may be far from these, and even several times lighter.", "Spin–orbit coupling may invert these bands, which would make these masses false."]}, "run_times": {"this_property": ["r²SCAN+rVV10 single point with band energies, 6 runs (22 atoms, 40 k-points): from 38 s (bands at 32 k-points) to 3.0 min (bands at 320 k-points) on 16 vCPUs (AMD EPYC), summing to 14 min.", "BoltzTraP2, band interpolation and Boltzmann transport (22 atoms, 4 bands, 622 irreducible k-points): 16 s on 4 vCPUs (AMD EPYC).", "Together these used 3.7 vCPU-hours."]}}